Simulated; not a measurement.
{"formula": "LiYbF4", "space_group": "I4_1/a", "property": "lattice thermal conductivity", "of": {"temperature_K": 300}, "method": {"name": "the phonons' Boltzmann equation with three-phonon, four-phonon and isotope scattering but none by spins, and wave-like tunnelling between branches, on forces from r²SCAN", "program": "The DFT code, phono3py 4.13 and FourPhonon 1.3, with our own scripts for the force constants", "known_error": "In our test of r²SCAN near 300 K on 44 crystals that are bonded in three dimensions, it lay typically 13% above single crystals' measured values and 50% above polycrystals', and one in ten was off by a factor of 2. None of those was a metal or a magnet, or held hydrogen."}, "notes": ["The conductivity is a mean over directions, for the perfect lattice as it is at 0 K, whether or not that survives to this temperature.", "The force constants were fitted to the forces in 118 randomly displaced supercells, with Born charges found by perturbation theory with PBEsol+U, on the crystal as relaxed in that, with a U of 5.4 eV on Yb.", "The forces are those of the ferromagnetic state that was calculated, at 0 K. Heat that the spins carry is left out, and so is their scattering of phonons. That scattering would lower the lattice's part, above all where the spins are disordered. In our test at 300 K, MnF₂, MnO and MnTe, and NiO and Fe₂O₃ with a U, came out at 0.7 to 1.4 times their measured conductivities, but Cr₂O₃ at 3.4 times.", "The strongest bonds set the cubic forces' share, which says little of a loosely held atom.", "The carriers' medians are weighted by the heat that each mode carries, and that of the free path needn't be the product of the other two. These medians follow whichever modes still carry the heat, so more scattering can raise them.", "Branches are counted from the lowest at each wavevector.", "The phonons' mesh has 810 wavevectors, and a listed mode's share of the heat is that of all its equivalent wavevectors together. The modes nearest Γ also stand for the longer waves that the mesh misses, so their shares, and those of the lowest frequencies, depend on the mesh.", "Tunnelling between branches is in the conductivity, and is left out of the shares of the heat and of the medians.", "The heat capacity and the diffusivity too are the vibrations' alone.", "Wavevectors q are in the reciprocal axes of the conventional cell.", "The values leave out spin–orbit coupling.", "The remaining notes are on the crystal's structure and ground state.", "r²SCAN binds trivalent Yb too weakly, by about 0.6 eV for each Yb atom beyond its usual error, and divalent YbCl₂ by 0.4, in our tests against measurement. It also puts Yb's filled 4f levels too high, which narrows the gap of a compound of divalent Yb or closes it.", "Beside the open 4f shell of trivalent Ce, Eu or Yb, the gap in r²SCAN usually opens at the 4f levels, and was 4 to 8 times too narrow in our tests on five oxides.", "With spin–orbit coupling a gap in r²SCAN is usually too narrow, so it needn't be nearer the real one than the gap without.", "r²SCAN can choose the wrong magnetic order, or give one to a crystal that really has none."], "caution": "The crystal's structure or ground state is in some doubt; see the notes after the results.", "values": {"conductivity_W_per_m_K": 5.4, "conductivity_by_axis_W_per_m_K": {"a": 5.0, "b": 5.0, "c": 6.0}, "isotopically_pure_conductivity_W_per_m_K": 5.4, "conductivity_in_100_nm_grains_W_per_m_K": 3.6, "conductivity_by_axis_within_one_100_nm_grain_W_per_m_K": {"a": 3.3, "b": 3.3, "c": 4.1}, "frequency_below_which_heat_is_carried_in_100_nm_grains_cm-1": {"50%": 61, "90%": 289}, "percent_of_heat_by_the_lowest_three_branches_in_100_nm_grains": 68, "lattice_thermal_diffusivity_mm2_per_s": 1.8, "isochoric_heat_capacity_MJ_per_m3_K": 3.02, "heat_carriers": {"median_free_path_nm": 40, "median_speed_km_per_s": 2.3, "median_lifetime_ps": 15, "percent_of_heat_capacity_that_carries_half_the_heat": 0.7}, "frequency_below_which_heat_is_carried_cm-1": {"50%": 46, "90%": 171}, "percent_of_heat_by_frequency_cm-1": {"0 to 50": 54, "50 to 100": 26, "100 to 150": 8, "150 to 200": 3, "200 to 250": 1, "250 to 300": 2, "300 to 350": 2, "over 350": 4}, "percent_of_heat_by_branch": {"1": 31, "2": 24, "3": 24, "4": 3, "5": 2, "6": 2, "7 to 36": 13}, "modes_that_carry_the_most_heat": [{"branch": 1, "at": "q = (1/9, 0, 0)", "equivalent_wavevectors": 4, "frequency_cm-1": 13, "speed_km_per_s": 2.5, "lifetime_ps": 120, "percent_of_heat": 4.6}, {"branch": 3, "at": "q = (1/9, 0, 0)", "equivalent_wavevectors": 4, "frequency_cm-1": 34, "speed_km_per_s": 4.5, "lifetime_ps": 35, "percent_of_heat": 4.2}, {"branch": 3, "at": "q = (1/9, 0, 1/5)", "equivalent_wavevectors": 8, "frequency_cm-1": 46, "speed_km_per_s": 4.6, "lifetime_ps": 18, "percent_of_heat": 3.7}, {"branch": 2, "at": "q = (1/9, 0, 1/5)", "equivalent_wavevectors": 8, "frequency_cm-1": 26, "speed_km_per_s": 2.6, "lifetime_ps": 53, "percent_of_heat": 3.4}, {"branch": 2, "at": "q = (1/9, 0, 0)", "equivalent_wavevectors": 4, "frequency_cm-1": 19, "speed_km_per_s": 2.6, "lifetime_ps": 85, "percent_of_heat": 3.3}, {"branch": 1, "at": "q = (1/9, 0, 1/5)", "equivalent_wavevectors": 8, "frequency_cm-1": 20, "speed_km_per_s": 2.3, "lifetime_ps": 63, "percent_of_heat": 3.1}, {"branch": 3, "at": "q = (0, 0, 1/5)", "equivalent_wavevectors": 2, "frequency_cm-1": 34, "speed_km_per_s": 5.2, "lifetime_ps": 45, "percent_of_heat": 3.0}, {"branch": 1, "at": "q = (1/9, 1/9, 0)", "equivalent_wavevectors": 4, "frequency_cm-1": 25, "speed_km_per_s": 3.0, "lifetime_ps": 58, "percent_of_heat": 2.5}], "heat_capacity_weighted_anharmonic_linewidth_percent_of_frequency": 2.2, "cubic_forces_at_classical_thermal_displacements_percent_of_harmonic": 19, "four_phonon_percent_of_heat_carrying_phonons_scattering": 6, "tunnelling_percent_of_conductivity": 8}, "structure": {"origin_choice": 2, "cell": {"a": 5.114, "c": 10.562}, "sites": [["Li", "4a", 0, 0.25, 0.125], ["Yb", "4b", 0, 0.25, 0.625], ["F", "16f", 0.1691, 0.0296, 0.7921]], "relaxed_in": "r²SCAN", "starting_structure": "a measured one from the Crystallography Open Database"}, "ground_state": {"method": "r²SCAN", "program": "dft", "energy_above_hull_meV_per_atom": 0, "magnetic_order": "ferromagnetic", "kind_of_order_is_decided_in_this_method": false}, "notes_on_the_results": {"notes": ["The conductivity would be 7% higher without four-phonon scattering, and unchanged in the relaxation-time approximation.", "Our own correction for the longest sound waves, which phono3py's mesh samples poorly, gives 14% of the conductivity.", "The grains' walls are taken to scatter every phonon. The conductivity in grains includes 0.43 W/(m K) of tunnelling, which was calculated again with the walls' scattering added to the modes' widths. The values by axis within one grain include tunnelling.", "Tunnelling isn't calculated again for the mean values without four-phonon scattering and with one isotope of each element, but is held at 0.43 W/(m K).", "By the fitted force constants, the lowest optical mode at Γ is 130 cm⁻¹, moving the atoms mostly perpendicular to c, with 85% of its kinetic energy on Yb and 14% on F; and the lowest mode of the waves that double the cell, at q = (1/2, 0, 1/2), is 53 cm⁻¹, moving the atoms mostly perpendicular to c, with 67% of its kinetic energy on Yb and 31% on F. A mode can be low because its atoms are heavy, so these shares needn't show which atom is held most loosely.", "A separate calculation of its harmonic spectrum, by frozen waves, found no imaginary mode at its own wavevectors.", "The remaining notes are on the crystal's structure and ground state.", "The magnetic order is undecided, since the lowest states are too close to rank with confidence.", "The gap depends on the order: in r²SCAN and on the same k-points, another state, with opposed spins and no net moment, has a gap that is 0.05 eV wider."]}, "run_times": {"this_property": ["Drawing of randomly displaced supercells: 4 s on 4 vCPUs (Intel Xeon).", "r²SCAN single point, 122 runs (spin-polarised): from 18 s (36 atoms, 18 k-points) to 61 s (60 atoms, 16 k-points) on 16 vCPUs (AMD EPYC), summing to 65 min.", "PBEsol+U single point, 5 runs (12 atoms, spin-polarised): from 3 s (36 k-points, light settings) to 20 s (300 k-points) on 4 vCPUs (AMD EPYC), summing to 46 s.", "PBEsol+U search for the lowest filling of the orbitals, 2 runs (12 atoms, 16 k-points, spin-polarised, light settings): 3 to 41 s each on 4 vCPUs (AMD EPYC).", "PBEsol+U relaxation (12 atoms, 75 k-points, spin-polarised, 5 steps): 24 s on 4 vCPUs (AMD EPYC).", "PBEsol+U single point with band energies (12 atoms, 300 k-points, bands at 80 k-points, spin-polarised): 12 s on 16 vCPUs (AMD EPYC).", "PBEsol+U single point with band energies (12 atoms, 300 k-points, bands at 6 k-points, spin-polarised): 13 s on 4 vCPUs (AMD EPYC).", "PBEsol+U DFPT permittivity and Born charges with their ground state (12 atoms, 75 k-points, spin-polarised): 65 s on 16 vCPUs (AMD EPYC).", "phono3py and FourPhonon, phonon Boltzmann transport with three-phonon scattering and randomly sampled four-phonon processes, after a fit of force constants to given forces (12 atoms, 810 three-phonon q-points): 3.5 min on 16 vCPUs (Intel Xeon).", "Together these used 19 vCPU-hours."]}}